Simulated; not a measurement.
{"formula": "Ca4Sb2S", "space_group": "I-42d", "property": "Seebeck coefficient against doping and temperature", "of": {"carriers": "holes"}, "method": {"name": "Boltzmann equation at a constant relaxation time, on HSE06's bands with spin–orbit coupling, as our own script fitted them to its levels and r²SCAN's", "program": "The DFT code and BoltzTraP2 26.3.1", "known_error": "In our only tests with gaps over 1 eV in r²SCAN, on three oxides and TiCoSb, whose gaps reach 2.2 eV, it fell short of all 14 measured coefficients, typically by a third."}, "notes": ["BoltzTraP2 interpolated the bands from 90 k-points that symmetry leaves distinct, and misses further points near the edges by about 5 meV.", "Each mass is that of one parabolic band with as many holes and the same conductivity or Seebeck coefficient.", "The values without an axis are for grains of all orientations side by side.", "While one sign of carrier conducts, the coefficient depends on how the relaxation time changes with energy, and not on its length. The second set of values has scattering in proportion to the density of states, which in doped crystals missed measurements by more, nearly always falling short, and sometimes had the wrong sign.", "Doping only moves the Fermi level in the static crystal's bands, which is crude at 10²¹ per cm³. Phonon drag and polarons are left out, and whether the crystal can be so doped or so heated isn't calculated.", "The remaining notes are on the crystal's structure and ground state.", "The gap in r²SCAN+rVV10 is typically 20 to 30% too narrow, by our tests.", "With spin–orbit coupling a gap in r²SCAN+rVV10 is usually too narrow, so it needn't be nearer the real one than the gap without."], "caution": "Some of these results are doubtful; see the notes after them.", "values": {"net_doping_per_cm3": [1e+18, 1e+19, 1e+20, 1e+21], "seebeck_coefficient_microvolt_per_K": {"300 K": [374, 191, 79, 26], "600 K": [496, 304, 150, 50], "900 K": [577, 381, 205, 73]}, "seebeck_coefficient_with_scattering_by_density_of_states_microvolt_per_K": {"300 K": [304, 124, 21, -16], "600 K": [405, 213, 61, -20], "900 K": [474, 279, 105, -10]}, "seebeck_coefficient_by_axis_microvolt_per_K": {"a": {"300 K": [371, 187, 75, 27], "600 K": [490, 298, 145, 52], "900 K": [572, 376, 201, 75]}, "c": {"300 K": [387, 204, 90, 23], "600 K": [516, 324, 164, 45], "900 K": [593, 397, 216, 70]}}, "conductivity_over_relaxation_time_1e18_per_ohm_m_s": {"300 K": [0.066, 0.62, 4.5, 27], "600 K": [0.051, 0.5, 4.2, 24], "900 K": [0.041, 0.4, 3.6, 21]}, "conductivity_over_relaxation_time_by_axis_1e18_per_ohm_m_s": {"a": {"300 K": [0.079, 0.73, 5.1, 28], "600 K": [0.059, 0.57, 4.6, 26], "900 K": [0.046, 0.45, 3.9, 23]}, "c": {"300 K": [0.04, 0.39, 3.4, 24], "600 K": [0.036, 0.35, 3.3, 21], "900 K": [0.031, 0.31, 2.9, 18]}}, "undoped_seebeck_coefficient_microvolt_per_K": {"900 K": 416}, "undoped_seebeck_coefficient_with_scattering_by_density_of_states_microvolt_per_K": {"900 K": 760}, "undoped_seebeck_coefficient_by_axis_microvolt_per_K": {"a": {"900 K": 773}, "c": {"900 K": -139}}, "undoped_conductivity_over_relaxation_time_1e18_per_ohm_m_s": {"900 K": 0.00028}, "undoped_conductivity_over_relaxation_time_by_axis_1e18_per_ohm_m_s": {"a": {"900 K": 0.00026}, "c": {"900 K": 0.00033}}, "undoped_carriers_of_each_sign_per_cm3": {"900 K": 5000000000000000.0}, "fermi_level_below_the_valence_band_top_eV": {"300 K": [-0.05, 0.02, 0.15, 0.41], "600 K": [-0.16, -0.04, 0.12, 0.39], "900 K": [-0.31, -0.13, 0.07, 0.36]}, "conductivity_mass_in_electron_masses": {"300 K": [0.43, 0.45, 0.62, 1.1], "600 K": [0.55, 0.57, 0.68, 1.2], "900 K": [0.69, 0.7, 0.79, 1.3]}, "seebeck_mass_in_electron_masses": {"300 K": [0.39, 0.41, 0.59, 0.87], "600 K": [0.51, 0.53, 0.66, 0.85], "900 K": [0.64, 0.65, 0.72, 0.84]}, "highest_power_factor_over_relaxation_time_1e10_W_per_m_K2_s": {"300 K": 3.4, "600 K": 11, "900 K": 17}, "doping_at_that_power_factor_per_cm3": {"300 K": 3e+20, "600 K": 3e+20, "900 K": 3e+20}, "seebeck_coefficient_at_that_power_factor_microvolt_per_K": {"300 K": 57, "600 K": 106, "900 K": 141}, "with_a_coefficient_of_at_least_100_microvolt_per_K": {"highest_power_factor_over_relaxation_time_1e10_W_per_m_K2_s": {"300 K": 2.6}, "doping_at_that_power_factor_per_cm3": {"300 K": 5e+19}, "seebeck_coefficient_at_that_power_factor_microvolt_per_K": {"300 K": 101}}, "gap_of_these_bands_eV": 1.6}, "structure": {"cell": {"a": 9.103, "c": 9.419}, "sites": [["Ca", "16e", 0.071, 0.1903, 0.3041], ["Sb", "8d", 0.3724, 0.25, 0.125], ["S", "4a", 0, 0, 0]], "relaxed_in": "r²SCAN+rVV10", "starting_structure": "a calculated one from the Materials Project"}, "ground_state": {"method": "r²SCAN+rVV10", "program": "dft", "energy_above_hull_meV_per_atom": 68, "magnetic_order": "none"}, "notes_on_the_results": {"notes": ["The bands are r²SCAN's, corrected by a fit to HSE06's own levels at 35 k-points. Near the edges the fit misses a point that is left out of it by about 6 meV, on average.", "The bands have a gap of 1.60 eV, against a gap of 1.34 eV in r²SCAN with spin–orbit coupling.", "Within 0.3 eV of their top, the valence bands have maxima at Γ (one valley) and at Γ (one valley, 0.20 eV lower).", "The undoped values hang on the gap, and the coefficient above all on the assumption that electrons and holes have the same relaxation time. At 900 K they hold only for a perfect crystal, since a real one's defects can outnumber so few carriers. At 900 K the coefficient can be tens of μV/K off, since the sums count no state over 18 kT from the Fermi level. At 300 and 600 K the gap is too wide for the sums to give them.", "The highest power factor is sought among the dopings of 10¹⁷ to 10²¹ per cm³ that give the coefficient the carriers' own sign, and leave the Fermi level within 0.5 eV of the gap. At 300 K its coefficient is under 100 μV/K in size, so the carriers' own conduction of heat would leave a poor thermoelectric."]}, "run_times": {"this_property": ["r²SCAN single point, 2 runs (14 atoms): 9 s (3×3×3 k-mesh) and 13 s (5×5×5 k-mesh) on 4 vCPUs (AMD EPYC).", "r²SCAN single point with band energies, 2 runs (14 atoms, 3×3×3 k-mesh): 13 s (bands at 3 k-points) and 32 s (bands at 37 k-points) on 4 vCPUs (AMD EPYC).", "r²SCAN+SOC single point with band energies, 6 runs (14 atoms, 3×3×3 k-mesh): from 10 s (bands at 3 k-points) to 75 s (bands at 18 k-points) on 16 vCPUs, summing to 3.8 min.", "Gaussian-process model of a hybrid's correction to the bands, 3 runs: 1 to 2 s each on 4 vCPUs (AMD EPYC), summing to 5 s.", "HSE06+SOC single point with band energies, 3 runs (14 atoms, 16 k-points, light settings): from 2.3 min to 6.1 min (both of those: bands at 9 k-points) on 32 vCPUs (Intel Xeon), summing to 12 min.", "BoltzTraP2, band interpolation and Boltzmann transport (14 atoms, 20 bands, 90 irreducible k-points): 6 s on 4 vCPUs (AMD EPYC).", "BoltzTraP2, band interpolation and search for valleys (14 atoms, 20 bands, 90 irreducible k-points): 4 s on 4 vCPUs (AMD EPYC).", "Together these used 7.7 vCPU-hours."]}}